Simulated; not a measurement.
{"formula": "Sc2Co3Si", "space_group": "R-3m", "property": "magnetic ordering temperature, exchange couplings and magnons", "method": {"name": "r²SCAN linear response, with a classical Monte Carlo", "program": "The DFT code and UppASD 6.0.2"}, "notes": ["The spins are turned slightly, with all the electrons free to relax, and the energy is mapped on E = −Σ J e·e over pairs of unit vectors, so a positive J favours parallel spins.", "The Curie–Weiss temperature is much rougher than an ordering temperature, and can have the wrong sign where couplings compete.", "A coupling's neighbours are the number of such pairs that an atom of its first site has, on average.", "The remaining notes are on the crystal's structure and ground state.", "r²SCAN puts the magnetic metals Cr, Fe and Co too low in energy beside many of their compounds, so one that has been made can seem unstable, most of all where that element is among its competing phases.", "r²SCAN can give a metal moments that are too large, or that the real one lacks, and can choose the wrong order."], "caution": "Some of these results are doubtful; see the notes after them.", "values": {"curie_temperature_K": 475, "mean_field_temperature_K": 609, "curie_weiss_temperature_K": 609, "model_keeps_the_order": true, "magnon_bandwidth_meV": 568, "spin_wave_stiffness_meV_Å2": 893, "exchange_stiffness_pJ_per_m": 12, "mean_spins_with_what_they_induce_μB": {"Co": 0.89}, "chief_couplings": [{"pair": "Co–Co", "distance_Å": 2.47, "neighbours": 4, "J_meV": 27.8}, {"pair": "Co–Co", "distance_Å": 4.13, "neighbours": 4, "J_meV": -3.9}, {"pair": "Co–Co", "distance_Å": 4.28, "neighbours": 4, "J_meV": 0.6}, {"pair": "Co–Co", "distance_Å": 4.82, "neighbours": 2, "J_meV": 8.6}, {"pair": "Co–Co", "distance_Å": 4.82, "neighbours": 4, "J_meV": 3.3}, {"pair": "Co–Co", "distance_Å": 4.95, "neighbours": 4, "J_meV": 1.3}, {"pair": "Co–Co", "distance_Å": 4.95, "neighbours": 2, "J_meV": 0.6}, {"pair": "Co–Co", "distance_Å": 5.42, "neighbours": 8, "J_meV": 1.4}]}, "structure": {"cell": {"a": 4.948, "c": 11.641}, "sites": [["Sc", "6c", 0, 0, 0.3775], ["Co", "9d", 0.5, 0, 0.5], ["Si", "3a", 0, 0, 0]], "relaxed_in": "r²SCAN", "starting_structure": "a guess, made by putting other elements into a known structure and scaling its cell"}, "ground_state": {"method": "r²SCAN", "program": "dft", "energy_above_hull_meV_per_atom": 37, "magnetic_order": "ferromagnetic"}, "notes_on_the_results": {"notes": ["In this calculation it is a metal. The moment on Sc (0.24 μB) counts as induced, and not as a spin. Induced moments are by Hirshfeld's partitioning.", "All of one atom's couplings add up to: Co +157 meV. The model fades them out between 12 and 24 Å, and each sum is of the faded ones, though the chief couplings are given whole.", "In the model this order is stable against every small turn, so no spiral, canting or other order lies lower.", "Moments this small change their size as they turn, which the model leaves out, so the temperatures may be wrong by a factor of two or more.", "The magnons are from linear spin-wave theory without anisotropy. The higher magnons would be broadened by the electrons' spin flips. The model holds these small moments at a fixed size, so its magnons may be far off.", "The response is on a k-mesh of 1,000 points, with a smearing of 0.1 eV.", "A metal's distant couplings converge slowly. In our test on 142 metals of up to 16 atoms, by the force theorem, a k-mesh 1.5 times as fine, with the couplings faded out by 36 Å, changed the mean-field temperature by a median 1%. It changed those stiffnesses and magnon speeds that we would give as values by a median 3%, and one in ten by over 14%, and it reversed the order's stability against small turns in 9 of the metals.", "The remaining notes are on the crystal's structure and ground state.", "Another structure of this formula, one from the Materials Project in space group P6_3/mmc, lies 22 meV per atom below the crystal."]}, "run_times": {"this_property": ["r²SCAN single point (6 atoms, 6×6×6 k-mesh, spin-polarised, light settings): 5 s on 4 vCPUs (Intel Xeon).", "r²SCAN single point with exchange couplings (6 atoms, 10×10×10 k-mesh, spin-polarised): 7.0 min on 4 vCPUs (Intel Xeon).", "UppASD, classical Heisenberg Monte Carlo temperature scan with the model's ground state and spin waves (3 spins and 3,150 couplings per cell, supercells of some thousands of spins): 6.3 min on 4 vCPUs (AMD EPYC).", "Together these used 53 vCPU-minutes."]}}